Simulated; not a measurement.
{"formula": "Al2W3O12", "space_group": "Pbcn", "property": "the electronic and static permittivities, Born charges and optical vibrations at Γ", "method": {"name": "the dielectric response, starting from the crystal as relaxed in r²SCAN+rVV10", "program": "our DFT code", "run_in": "r²SCAN+rVV10", "as_run": ["Our DFT code calculated the response to a field by perturbation theory in r²SCAN, and the vibrations at Γ from displacements in r²SCAN+rVV10, for the relaxed crystal."], "by_quantity": ["birefringence: r²SCAN, of the electrons alone, at long wavelengths; in size", "electronic permittivity: r²SCAN", "refractive index: r²SCAN, of the electrons alone, at long wavelengths"], "in_general": "Perturbation theory gives the electronic permittivity and, except in most magnets, the Born charges. Where it can't take the ground state's functional, another stands in. Harmonic vibrations give the ions' part. Against measurements, r²SCAN's electronic permittivity was typically 5% off (HSE06's 2%), at worst 31% high or 66% low, and the top frequency 3%. Across 120 crystals, r²SCAN's static permittivity was typically 4% off below 20, and 21% above. Our DFT code gives the electrons' response and force constants. A repeat uses VASP. Our own scripts take slopes where runs give only forces or Berry phases, impose symmetry and sum rules, find the modes, and apply Gonze and Lee's formulas."}, "notes": ["Our DFT code calculated the response to a field by perturbation theory in r²SCAN, and the vibrations at Γ from displacements in r²SCAN+rVV10, for the relaxed crystal."], "caution": "Some of these results are doubtful; see the notes after them.", "structure": {"cell": {"a": 12.472, "b": 9.04, "c": 9.106}, "sites": [["Al", "8d", 0.1205, 0.2503, 0.036], ["W", "4c", 0, 0.522, 0.25], ["W", "8d", 0.1452, 0.0989, 0.3768], ["O", "8d", 0.0192, 0.1772, 0.4203], ["O", "8d", 0.06, 0.3679, 0.8877], ["O", "8d", 0.0998, 0.4068, 0.1718], ["O", "8d", 0.1398, 0.0952, 0.9024], ["O", "8d", 0.1754, 0.1328, 0.1895], ["O", "8d", 0.2436, 0.1779, 0.4925]], "relaxed_in": "r²SCAN+rVV10", "starting_structure": "a calculated one from the Materials Project"}, "values": {"electronic_permittivity": "2.9 (in r²SCAN)", "static_permittivity": 5.8, "refractive_index": "1.702 (in r²SCAN)", "birefringence": "0.018 (in r²SCAN)", "lowest_optical_vibration_at_Γ_in_cm⁻¹": 14, "highest_vibration_at_Γ_without_the_longitudinal_shift_in_cm⁻¹": 1062, "highest_vibration_at_Γ_with_the_longitudinal_shift_in_cm⁻¹": 1065}, "notes_on_the_results": {"notes": ["Electronic permittivity ε∞, with the ions held: 2.86 along a, 2.92 along b and 2.91 along c, with a mean of 2.90. Well below the gap and above the vibrations, the mean gives a refractive index of 1.702, and the birefringence is 0.018.", "Born charges in e, as means over directions, with their range over an element's sites: Al +4.23, W +3.73 to +3.83, O −1.76 to −1.59.", "Static permittivity, with the ions free and the cell held: 5.60 along a, 5.99 along b and 5.97 along c, with a mean of 5.85. Of the 2.95 that the ions add to the mean, 0.39 comes from the vibration at 445 cm⁻¹ (kinetic energy 71% Al and 27% O), 0.31 from that at 447 cm⁻¹ (67% Al and 29% O) and 0.27 from that at 436 cm⁻¹ (65% Al and 31% O). The lowest vibration that adds 0.1 or more is at 354 cm⁻¹ (85% O), and adds 0.22. The polar vibrations' mean frequency, weighted by what each adds and taken over inverse squares, is 402 cm⁻¹. That leaves out those under 131 cm⁻¹, which together add only 0.10.", "Optical vibrations at Γ, without the longitudinal shift, run from 14 to 1062 cm⁻¹, and number 201. The lowest one's kinetic energy is 85% O and 14% W, and the highest one's 95% O. With the field that a long polar wave brings, the highest frequency in any direction is 1065 cm⁻¹.", "The lowest frequency is too near zero to tell whether the crystal would distort, since for such a vibration a real one under 20 cm⁻¹ can't be told from an imaginary one."], "on_the_method": {"caveats": ["The lowest frequency is too near zero to tell whether the crystal would distort, since for such a vibration a real one under 20 cm⁻¹ can't be told from an imaginary one."]}}, "run_times": {"this_calculation": ["Our DFT code, r²SCAN+rVV10 finite-difference Γ-point phonons with their ground state (68 atoms, 12 k-points): 10 min on 16 vCPUs (AMD EPYC).", "Our DFT code, r²SCAN DFPT permittivity and Born charges with their ground state (68 atoms, 12 k-points, further k-points of its own for the field's response): 2.8 min on 16 vCPUs (AMD EPYC).", "Together these used 3.5 vCPU-hours."]}}